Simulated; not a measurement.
{"material": "amorphous Zr₀.₆Ti₀.₄O₂ on 4H-SiC", "family": "amorphous insulators on GaN and silicon carbide", "design": {"channel": "4H-SiC", "host": "Zr", "guest": "Ti", "share": 0.4, "nitrogen": 0}, "what": "one cell of amorphous Zr₀.₆Ti₀.₄O₂", "formula": "Ti14Zr21O70", "method": "Quenched from the melt with the learned potential PET-MAD, which also gave the vibrations, and relaxed with its cell in r²SCAN (our DFT code). The gap with vibrations is from one snapshot, so its difference from the gap at rest is noisy. A gap is at Γ. It passes over one filled level for every 20 anions, and up to as many empty ones that are spread over fewer than ten atoms. The optical permittivity is from r²SCAN in VASP.", "check_against_measurements": {"summary": "Barriers for holes were compared with 18 photoemission values from three groups, mostly of simple oxides on GaN. A change of insulator within one group's values was 0.63 eV off, against 1.03 eV for predicting no change, but among the metal oxides alone it was hardly better than predicting no change. Barriers for electrons failed the same check (1.6 eV off, no better than no change), and oxynitrides, the interface's own dipole and the other properties are unchecked.", "properties": {"barrier for holes": {"bar": "missed, with an error in a change of 0.63 eV, where 0.5 was allowed and predicting no change gives 1.03", "least_change_taken_as_resolved": "0.65 eV"}}, "failed": {"barrier for electrons": "an error in a change of 1.63 eV, against a bar of 0.50 and 1.60 for predicting no change"}}, "known_limit": "Against 12 measured cases on GaN and SiC, ten of this method's conduction edges were within about 0.8 eV, as often high as low. MgO's was about 3 eV too low, and that of an oxide of Al and Ti 1.5 eV too high. So a change in the barrier for electrons between insulators was no better than predicting none.", "caveats": ["By our own rule, a cell is partly crystallised if its cations' strongest Bragg peak is over half a perfect crystal's. Glassy ones have 0.15 to 0.4 of it, and some lie between.", "The hybrid's gaps of these glasses can miss those of real films by about 2 eV either way. Silica's is 9.9 eV against a measured 8.9 (Afanas'ev and Stesmans, 2000), and MgO's barriers on GaN are 2.3 eV for holes and 0.1 for electrons, against a measured 1.2 and 2.8 (Supardan and colleagues, 2019)."], "quench_ps": 13.8, "partly_crystallised": false, "density_g_cm3": 4.151, "optical_permittivity_zz": 4.268, "gap_ev": {"r2scan": 3.656, "hse06": 4.584, "dielectric_dependent_pbe0": 5.202, "dielectric_dependent_pbe0_with_vibrations": 5.143}, "cations": {"Ti": {"anions_around": 5.214, "median_bond_angstrom": 1.918}, "Zr": {"anions_around": 6.333, "median_bond_angstrom": 2.132}}, "largest_force_left_ev_angstrom": 0.035, "structure_from_learned_potential": {"lattice_angstrom": [[11.351, 0.0, 0.0], [0.0, 11.351, 0.0], [0.0, 0.0, 11.351]], "sites_fractional": [["O", 0.3654, 0.2089, 0.3555], ["Ti", 0.4554, 0.4592, 0.6616], ["Zr", 0.0786, 0.7413, 0.3259], ["O", 0.8531, 0.5172, 0.9145], ["Ti", 0.488, 0.4742, 0.1149], ["Ti", 0.8651, 0.0075, 0.3035], ["O", 0.5682, 0.0696, 0.5289], ["O", 0.2159, 0.7511, 0.6986], ["O", 0.3379, 0.5333, 0.1219], ["O", 0.3418, 0.4499, 0.7785], ["O", 0.1231, 0.5632, 0.3221], ["O", 0.7033, 0.3331, 0.9265], ["O", 0.4877, 0.8358, 0.1128], ["Zr", 0.4089, 0.1866, 0.1778], ["O", 0.0521, 0.2906, 0.1201], ["Zr", 0.0516, 0.0523, 0.7318], ["Ti", 0.7157, 0.1465, 0.1127], ["Zr", 0.2861, 0.4445, 0.9548], ["Ti", 0.6479, 0.7796, 0.7369], ["Ti", 0.8426, 0.7322, 0.1824], ["O", 0.8361, 0.345, 0.3927], ["O", 0.4493, 0.0039, 0.7646], ["O", 0.9064, 0.4353, 0.1704], ["O", 0.5017, 0.7345, 0.7359], ["O", 0.3232, 0.8944, 0.9278], ["Ti", 0.8765, 0.6941, 0.8783], ["Zr", 0.3601, 0.8349, 0.7623], ["O", 0.4685, 0.4123, 0.9741], ["O", 0.1196, 0.2897, 0.3329], ["Zr", 0.1563, 0.1789, 0.0381], ["O", 0.2283, 0.9847, 0.7225], ["O", 0.8009, 0.6239, 0.2824], ["O", 0.2405, 0.2672, 0.893], ["O", 0.2014, 0.075, 0.1876], ["O", 0.3402, 0.0963, 0.0264], ["Zr", 0.9763, 0.4275, 0.0039], ["O", 0.9141, 0.8609, 0.2688], ["Zr", 0.3134, 0.0898, 0.8458], ["Zr", 0.9372, 0.2651, 0.2609], ["O", 0.2788, 0.3065, 0.112], ["O", 0.8011, 0.5389, 0.5562], ["O", 0.0379, 0.9317, 0.6096], ["O", 0.5504, 0.6361, 0.9816], ["Zr", 0.1237, 0.6156, 0.7677], ["Zr", 0.7426, 0.4559, 0.2562], ["O", 0.3202, 0.3753, 0.5561], ["O", 0.344, 0.1985, 0.7025], ["O", 0.1261, 0.0658, 0.9049], ["O", 0.6521, 0.4982, 0.1121], ["Zr", 0.2105, 0.336, 0.6995], ["O", 0.0345, 0.6802, 0.9288], ["O", 0.731, 0.658, 0.8003], ["O", 0.4044, 0.5815, 0.5648], ["O", 0.7963, 0.9997, 0.4532], ["O", 0.1315, 0.5018, 0.0731], ["Zr", 0.3295, 0.9198, 0.1019], ["O", 0.7498, 0.0954, 0.9505], ["Ti", 0.149, 0.6691, 0.0492], ["Zr", 0.4071, 0.0628, 0.5953], ["O", 0.4312, 0.0064, 0.2348], ["O", 0.6184, 0.4381, 0.3844], ["O", 0.0067, 0.6927, 0.1567], ["Zr", 0.6633, 0.5019, 0.9066], ["O", 0.2491, 0.0591, 0.5027], ["O", 0.2477, 0.6327, 0.9189], ["O", 0.8766, 0.8571, 0.857], ["O", 0.0916, 0.2096, 0.6711], ["O", 0.6886, 0.8111, 0.1799], ["O", 0.9834, 0.1098, 0.3647], ["O", 0.6446, 0.8598, 0.8993], ["Ti", 0.5757, 0.918, 0.25], ["Zr", 0.194, 0.4295, 0.2395], ["Zr", 0.8149, 0.2402, 0.8331], ["O", 0.3268, 0.4768, 0.3573], ["O", 0.6835, 0.946, 0.7017], ["O", 0.5617, 0.1581, 0.0955], ["O", 0.2145, 0.7124, 0.4611], ["O", 0.8738, 0.0766, 0.7639], ["O", 0.7908, 0.7081, 0.0237], ["O", 0.9542, 0.6666, 0.7168], ["O", 0.7885, 0.2998, 0.6724], ["O", 0.1386, 0.9098, 0.3716], ["O", 0.5445, 0.3479, 0.5684], ["Zr", 0.7288, 0.3846, 0.5346], ["Ti", 0.619, 0.7673, 0.0294], ["Ti", 0.6707, 0.9452, 0.5233], ["Zr", 0.1937, 0.8798, 0.5456], ["O", 0.8887, 0.1088, 0.1706], ["O", 0.5847, 0.4843, 0.7497], ["O", 0.9649, 0.7172, 0.4602], ["O", 0.2161, 0.7849, 0.1438], ["O", 0.1181, 0.4503, 0.8441], ["O", 0.1551, 0.5132, 0.6177], ["Ti", 0.7697, 0.9733, 0.8406], ["Ti", 0.8648, 0.6803, 0.575], ["O", 0.4845, 0.3503, 0.2219], ["O", 0.3764, 0.8858, 0.5827], ["Ti", 0.2613, 0.5577, 0.4952], ["O", 0.7275, 0.7745, 0.5839], ["Zr", 0.1646, 0.1078, 0.3589], ["Zr", 0.4482, 0.3576, 0.4104], ["O", 0.5883, 0.872, 0.3973], ["O", 0.7505, 0.2791, 0.1908], ["O", 0.9628, 0.277, 0.9137], ["O", 0.6973, 0.0307, 0.239]]}, "structure_after_r2scan": {"lattice_angstrom": [[11.702, -0.058, 0.208], [-0.058, 11.325, 0.176], [0.208, 0.176, 11.193]], "sites_fractional": [["O", 0.4116, 0.2068, 0.3892], ["Ti", 0.4616, 0.4809, 0.6659], ["Zr", 0.0639, 0.7457, 0.3308], ["O", 0.8378, 0.5099, 0.9324], ["Ti", 0.4841, 0.491, 0.1093], ["Ti", 0.8467, 0.0047, 0.3121], ["O", 0.5674, 0.07, 0.5328], ["O", 0.22, 0.7528, 0.6994], ["O", 0.3325, 0.5364, 0.1208], ["O", 0.3431, 0.4639, 0.7806], ["O", 0.1357, 0.5953, 0.253], ["O", 0.6816, 0.3286, 0.8824], ["O", 0.4903, 0.8403, 0.1258], ["Zr", 0.4194, 0.1902, 0.1892], ["O", 0.0276, 0.258, 0.071], ["Zr", 0.0669, 0.0579, 0.7398], ["Ti", 0.7184, 0.1412, 0.1091], ["Zr", 0.2864, 0.45, 0.9562], ["Ti", 0.6557, 0.7764, 0.7465], ["Ti", 0.8337, 0.7395, 0.1891], ["O", 0.8343, 0.3354, 0.3703], ["O", 0.4496, 0.0105, 0.7442], ["O", 0.9248, 0.4332, 0.165], ["O", 0.5091, 0.7543, 0.7341], ["O", 0.3385, 0.9013, 0.9239], ["Ti", 0.8766, 0.6764, 0.8923], ["Zr", 0.3649, 0.8441, 0.7529], ["O", 0.4661, 0.4194, 0.9757], ["O", 0.1132, 0.281, 0.3011], ["Zr", 0.1725, 0.176, 0.0447], ["O", 0.236, 0.9895, 0.7212], ["O", 0.7973, 0.6166, 0.2802], ["O", 0.2555, 0.2701, 0.8934], ["O", 0.2022, 0.0619, 0.1897], ["O", 0.3551, 0.0992, 0.0304], ["Zr", 0.9824, 0.4241, 0.9831], ["O", 0.8997, 0.8586, 0.2911], ["Zr", 0.327, 0.092, 0.8432], ["Zr", 0.9365, 0.2573, 0.2367], ["O", 0.2803, 0.3017, 0.1224], ["O", 0.8029, 0.5212, 0.5715], ["O", 0.0486, 0.9353, 0.6195], ["O", 0.5471, 0.6362, 0.0089], ["Zr", 0.1259, 0.6172, 0.7792], ["Zr", 0.7554, 0.4492, 0.2359], ["O", 0.3335, 0.395, 0.5634], ["O", 0.3451, 0.2026, 0.6911], ["O", 0.1439, 0.0692, 0.909], ["O", 0.6486, 0.4763, 0.1046], ["Zr", 0.2202, 0.3408, 0.7054], ["O", 0.0213, 0.6302, 0.9468], ["O", 0.7354, 0.6529, 0.8108], ["O", 0.4105, 0.6058, 0.5675], ["O", 0.7871, 0.0063, 0.4667], ["O", 0.1363, 0.4748, 0.0709], ["Zr", 0.3357, 0.9199, 0.102], ["O", 0.7455, 0.0911, 0.9489], ["Ti", 0.1373, 0.6563, 0.0824], ["Zr", 0.3982, 0.0769, 0.5706], ["O", 0.4294, 0.0094, 0.2455], ["O", 0.6284, 0.4223, 0.3665], ["O", 0.9959, 0.7207, 0.1541], ["Zr", 0.6598, 0.4941, 0.9106], ["O", 0.2382, 0.0624, 0.4883], ["O", 0.2322, 0.6329, 0.9277], ["O", 0.8807, 0.8443, 0.8719], ["O", 0.1054, 0.2151, 0.6722], ["O", 0.6875, 0.8209, 0.1894], ["O", 0.9673, 0.1064, 0.3588], ["O", 0.6513, 0.8557, 0.9086], ["Ti", 0.5692, 0.9218, 0.2634], ["Zr", 0.2072, 0.4321, 0.2365], ["Zr", 0.8015, 0.2312, 0.8093], ["O", 0.311, 0.4858, 0.3677], ["O", 0.6983, 0.9431, 0.7097], ["O", 0.5666, 0.1754, 0.109], ["O", 0.1993, 0.7081, 0.4566], ["O", 0.8916, 0.0686, 0.7757], ["O", 0.7827, 0.7042, 0.0373], ["O", 0.9564, 0.6583, 0.7293], ["O", 0.7735, 0.259, 0.6382], ["O", 0.1218, 0.9076, 0.3742], ["O", 0.5515, 0.3751, 0.5715], ["Zr", 0.7298, 0.3753, 0.5188], ["Ti", 0.62, 0.7691, 0.0447], ["Ti", 0.6623, 0.9483, 0.5353], ["Zr", 0.1934, 0.8776, 0.5474], ["O", 0.8729, 0.0939, 0.1683], ["O", 0.572, 0.5177, 0.7593], ["O", 0.9591, 0.6952, 0.4679], ["O", 0.215, 0.7903, 0.131], ["O", 0.125, 0.4424, 0.8441], ["O", 0.1631, 0.5171, 0.6268], ["Ti", 0.7847, 0.964, 0.8467], ["Ti", 0.8613, 0.6649, 0.5916], ["O", 0.4621, 0.3682, 0.2273], ["O", 0.3695, 0.8954, 0.5677], ["Ti", 0.2733, 0.5687, 0.5104], ["O", 0.7346, 0.7654, 0.594], ["Zr", 0.1383, 0.092, 0.3544], ["Zr", 0.4544, 0.3723, 0.4152], ["O", 0.5859, 0.8687, 0.411], ["O", 0.771, 0.2817, 0.1495], ["O", 0.9342, 0.3069, 0.864], ["O", 0.6843, 0.0379, 0.2519]]}, "run_times": ["r²SCAN and HSE06 on the channel's crystal in our DFT code (8 atoms): 8 s on 16 vCPUs (Intel Xeon).", "melt, quench and vibrations of the glass with PET-MAD, 6 runs (105 atoms): 2,204 to 2,506 s each on 4 vCPUs (AMD EPYC).", "r²SCAN relaxation of the glass in our DFT code, 6 runs (105 atoms): 229 to 558 s each on 16 vCPUs (AMD EPYC).", "levels of the glass in our DFT code, once with HSE06 and twice with dielectric-dependent PBE0, 6 runs (105 atoms): 241 to 384 s each on 16 vCPUs (AMD EPYC).", "melt and quench of the insulator on the channel with PET-MAD, 10 runs (270 atoms): 1,006 to 1,803 s each on 16 vCPUs (AMD EPYC, Intel Xeon).", "r²SCAN relaxation of the stack in our DFT code, 10 runs (366 atoms): 230 to 460 s each on 16 vCPUs (AMD EPYC, Intel Xeon)."]}